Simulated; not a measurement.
{"formula": "Pd12PtIn3", "space_group": "P4/mmm", "property": "orbital make-up of the electronic states", "method": {"name": "r²SCAN, with Löwdin's projections of the states", "program": "our DFT code", "known_error": "In our tests on 61 crystals, our DFT code and VASP agreed within 0.05 eV on a centre and 1 point on a share nine times in ten, but another choice of orbitals often changes a share by 10 to 60% of itself, and typically moves a centre by 0.1 eV, or by 0.3 for an early metal's d and 0.7 for a metal's p."}, "notes": ["Our DFT code projects the states on free atoms' orbitals, made orthogonal by Löwdin's method, and our own script averages over energy, so counts and shares are approximate.", "A shell's centre is the mean energy of the middle 80% of its filled states, over all its element's atoms, and its marks are the means around their 10% and 90% points. Its count includes its share of the bonds, so a formally empty shell has one too.", "Energies are from the Fermi level, and states are counted down to −12 eV, or −17 for In 5s and In 5p. A shell may have gaps between its marks, so its centre is a mean and needn't be a level. Weight in a distant band can pull a mark far out, and the centre too.", "Densities of states are of both spins, and are converged to about 5%, except beside narrow peaks and in dips. Those at the Fermi level are averaged over about 0.1 eV, so beside a steep edge they take in its tail.", "The rest of the states lies in shells that aren't named, such as most elements' outer s, or in no orbital, as between the atoms. Most metals' empty p shells aren't projected on, so their neighbours' counts and shares take in part of that weight.", "These states are calculated without spin–orbit coupling, which would split In 5p and Pt 5d."], "structure": {"cell": {"a": 3.975, "c": 15.9}, "sites": [["Pd", "1a", 0, 0, 0], ["Pd", "1b", 0, 0, 0.5], ["Pd", "2g", 0, 0, 0.2462], ["Pd", "4i", 0, 0.5, 0.1219], ["Pd", "4i", 0, 0.5, 0.3731], ["Pt", "1c", 0.5, 0.5, 0], ["In", "1d", 0.5, 0.5, 0.5], ["In", "2h", 0.5, 0.5, 0.2474]], "relaxed_in": "r²SCAN", "starting_structure": "a calculated one from the Alexandria database"}, "values": {"filled_shells": {"Pd 4d": {"electrons_per_atom": 9.3, "centre_eV": -2.51, "lower_mark_eV": -4.4, "upper_mark_eV": -0.7}, "Pt 5d": {"electrons_per_atom": 9.0, "centre_eV": -2.69, "lower_mark_eV": -4.8, "upper_mark_eV": -0.3}, "In 5s": {"electrons_per_atom": 1.1, "centre_eV": -6.11, "lower_mark_eV": -7.8, "upper_mark_eV": -0.9}, "In 5p": {"electrons_per_atom": 1.9, "centre_eV": -3.65, "lower_mark_eV": -5.7, "upper_mark_eV": -1.2}}, "states_at_the_fermi_level_per_eV_per_atom": 0.94, "mean_states_per_eV_per_atom_in_ranges_from_the_fermi_level": {"−1.5 to 0 eV": 1.49, "−0.3 to 0 eV": 1.4, "0 to 0.3 eV": 0.49, "0 to 1.5 eV": 0.32}, "shares_at_the_fermi_level_percent": {"Pd 4d": 77, "Pt 5d": 11, "In 5p": 3, "In 5s": 2, "the rest": 6}, "states_at_the_fermi_level_per_eV_per_atom_of_its_element": {"Pd 4d": 0.97, "Pt 5d": 1.7, "In 5s": 0.12, "In 5p": 0.13}}, "ground_state": {"method": "r²SCAN", "program": "our DFT code", "energy_above_hull_meV_per_atom": 23, "magnetic_order": "none"}, "notes_on_the_results": {"notes": ["Within 1.5 eV of the Fermi level the density of states, per eV and atom and averaged over about 0.1 eV, is highest (2.51) at the lower end of that range. Within 1.5 eV of the Fermi level it is lowest (0.22) at +1.20 eV."]}, "run_times": {"this_property": ["Our DFT code, r²SCAN single point with density of states (16 atoms, 243 k-points, 1,445-point k-mesh for the density of states): 25 s on 16 vCPUs (AMD EPYC)."]}}